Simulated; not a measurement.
{"formula": "CdGeP2", "space_group": "I-42d", "property": "point defect", "of": {"defect": "interstitial H"}, "method": {"name": "HSE06 supercell at one k-point, with the atoms held where r²SCAN left them after a search in PBEsol, and corrected for its size", "program": "VASP 6.6.1, with our DFT code for the band gap and the permittivities, and pydefect 0.10.1 for the correction", "known_error": "This sort of defect wasn't checked systematically, but donors' levels deeper than 0.1 eV were 0.3 eV from measured ones on average, and anion vacancies' 0.5 eV."}, "notes": ["Charges from +1 to −1 were calculated, in a supercell of 48 atoms whose images lie 10.6 Å apart. There, at one mean-value k-point, away from Γ, VASP relaxed ten defect structures with PBEsol, and then, with r²SCAN, the best at each charge that the defect held. A relaxation stops, often at its first step in the second functional, once it is predicted to gain under 4 meV more in the first or 8 meV in the second, and that gain is counted. One that runs out of steps may have up to 50 meV left. The size correction (after Kumagai and Oba) uses a static permittivity of 13.2 to 13.3 by axis.", "Only its likeliest places were calculated, so a lower one may have been missed. Only the nearest neighbours are listed, so longer bonds may be left out.", "The remaining notes are on the crystal's structure and ground state.", "The gap in r²SCAN is typically 20 to 30% too narrow, by our tests."], "caution": "Some of these results are doubtful; see the notes after them.", "structure": {"cell": {"a": 5.76, "c": 10.828}, "sites": [["Cd", "4a", 0, 0, 0], ["Ge", "4b", 0, 0, 0.5], ["P", "8d", 0.2834, 0.25, 0.125]], "relaxed_in": "r²SCAN", "starting_structure": "a measured one from the Crystallography Open Database"}, "values": {"host_band_gap_eV": 1.67, "stable_charges": null, "transition_levels": [{"charges": "+1/-1", "above_valence_band_eV": null, "below_conduction_band_eV": null}]}, "ground_state": {"method": "r²SCAN", "program": "our DFT code", "energy_above_hull_meV_per_atom": 0, "magnetic_order": "none"}, "notes_on_the_results": {"notes": ["VASP then ran HSE06 on three of the defect's structures and on the perfect cell, with the atoms held. Those are the states that were stable in r²SCAN or might become so, and the hybrid hasn't tested any other charge. The valence-band top is the perfect cell's highest level, moved by r²SCAN's step from its k-point to the true top, and the gap of 1.7 eV is HSE06's by our DFT code.", "As the Fermi level rises through the gap, the defect's charge seems to go from +1 to −1. (+1/−1) isn't settled: at a charge of 0, the search for a trapped electron found only one that has at most a quarter of its orbital on any one atom, and whose depth this method can't give. Whatever that state's energy, the charges +1 and −1 cross 1.41 eV above the valence-band top and 0.26 eV below the conduction-band bottom, so the donor level is at least that deep. The charge of −1 may not be stable at all, since the state at a charge of 0 may lie lower.", "Counting from the valence-band top, the study from r²SCAN's energies, in the same gap, has (+1/−1) unsettled at 1.32 eV.", "At a charge of +1, it has 1 P at 1.42 Å. At a charge of −1, it has 1 P at 1.41 Å, and one P atom has moved 0.7 Å towards it.", "These further numbers aren't settled. By HSE06's own states, at +1, 0 and −1, (+1/0) lies 0.14 eV inside the conduction band."]}, "run_times": {"this_property": ["Our DFT code, r²SCAN single point (8 atoms, 75 k-points): 7 s on 4 vCPUs (Intel Xeon).", "Our DFT code, HSE06 single point with band energies (8 atoms, 75 k-points, bands at 3 k-points): 31 s on 16 vCPUs (AMD EPYC).", "Our DFT code, r²SCAN single point with band energies (8 atoms, 5×5×5 k-mesh, bands at 4 k-points): 11 s on 4 vCPUs (Intel Xeon).", "Our DFT code, r²SCAN DFPT Γ-point phonons, permittivity and Born charges with their ground state (8 atoms, 147 k-points, 256-point k-mesh for the field's response in a reduced basis): 2.2 min on 16 vCPUs (AMD EPYC).", "Our DFT code, r²SCAN DFPT permittivity and Born charges with their ground state (8 atoms, 600 k-points, 1,152-point non-uniform k-mesh for the field's response in a reduced basis): 15 min on 16 vCPUs (Intel Xeon).", "pydefect, finite-size charge corrections, 17 runs: 2 to 3 s each on 4 vCPUs, summing to 39 s.", "Its runs, timed or not, include those on the perfect crystal, and the semilocal search for the defect's structures."]}}